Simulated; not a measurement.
{"reaction": "LaCl2(OMe) → LaCl2 + OMe", "what": "Loss of OMe from dichloro(methoxo)lanthanum as a radical, in the gas", "ligands": {"OMe": "methoxo"}, "about": "Each species is calculated as one uncharged molecule in vacuum, in its lowest form found, whatever its form in a real solid, liquid or vapour. Molecules are chosen to fill series, and some have never been made.", "series": ["Loss of OMe from MCl2(OMe) as a radical, in the gas", "Loss of X from LaCl2X as a radical, in the gas", "Loss of OMe from La(OMe)Z2 as a radical, in the gas"], "method": {"program": "The DFT code, in Gaussian basis sets, with all electrons and scalar relativity (X2C).", "structures": "Shapes, conformers and spins were searched with the learned potential OrbMol-v2. The lowest few of each spin were then relaxed in PBE0-D3(BJ), which also gave the harmonic vibrations. That used x2c-TZVPPall on C and H, and the energies' basis on other atoms.", "energies": "Single points on those structures, each with a search for lower electronic states, in x2c-TZVPPall (quadruple zeta from K on) with added diffuse functions, and with no counterpoise correction. Open shells are unrestricted, and so is a singlet where that lowers it. Each species has the spin that is lowest in ωB97M-V, which is the main method. ωB97M(2) is a double hybrid. Its second-order term can fail badly for a partly filled d shell, above all in the first row.", "CCSD(T)": "On restricted Hartree–Fock orbitals, in x2c-TZVPPall, plus MP2's change on going to x2c-QZVPPall with added diffuse functions. Hf to Hg instead have cc-pwCVTZ-PP and cc-pwCVQZ-PP, with core potentials. The valence is correlated, with any shells just under it, and the rest is frozen. It isn't extrapolated to a complete basis.", "thermal_terms": "An ideal gas at 1 bar, of rigid rotors with PBE0-D3(BJ)'s unscaled harmonic vibrations. The entropy of modes under about 100 cm⁻¹ is damped by Grimme's formula. Only one conformer counts, so entropies and free energies of floppy molecules are rough. All the methods share these terms, and the spin–orbit shift.", "charges_and_bond_orders": "Intrinsic charges and spin populations come from the DFT code's own form of intrinsic atomic orbitals, and bond orders are Wiberg–Mayer indices in similar orbitals.", "spin_orbit_coupling": "Its shift is that of self-consistent two-component PBE0, in a triple-zeta basis with spin–orbit core potentials on heavy atoms. A light degenerate radical has its first-order lowering instead, and a free F, Cl or Br atom has its hydride's shift plus that lowering (an atom's from the DFT code's built-in PBE atom)."}, "check_against_measurements": "This reaction counts as unchecked, as the check had too few cases like it. On 30 measured transition metals' bond enthalpies (nearly all to F, Cl or methyl, and none of them to Zr or Hf), ωB97M-V is off by a mean of 18 kJ/mol (4.8%), and passes the marks that were set beforehand.", "check_of_the_search": "Of 139 random reactions that were searched again, with 2.5 times the effort and other random starts, 0 of 263 species and 2 of 32 saddles came out over 4 kJ/mol lower. The largest fall in a barrier was 41 kJ/mol (13%). The reaction enthalpies moved by a mean of 0.1 kJ/mol (0.04%). That leaves out 1 whose repeat hadn't ended.", "products_less_reactants": {"enthalpy_at_298_K_kJ_per_mol": {"ωB97M-V": 492.2, "PBE0-D3(BJ)": 468.3, "r²SCAN-D4": 466.4, "ωB97M(2)": 487.5, "CCSD(T)": 487.9}, "agreement": "The 5 values agree on its sign. They span 26 kJ/mol, or 5% of ωB97M-V's.", "its_parts_kJ_per_mol": {"ωB97M-V electronic energy": 505.1, "spin–orbit shift": -0.8, "PBE0-D3(BJ) zero-point energy": -11.8, "heating to 298 K": -0.3}, "PBE0-D3(BJ)_entropy_at_298_K_J_per_mol_K": 142, "ωB97M-V_Gibbs_energy_at_1_bar_kJ_per_mol": {"298 K": 450, "500 K": 418, "700 K": 387}, "D3(BJ)_dispersion's_part_of_PBE0's_value_kJ_per_mol": 3.5}, "the_broken_bond_in_PBE0-D3(BJ)": {"ligand": "OMe", "distances_Å": {"La–O": 2.075}, "bond_order": 1.16, "relaxed_force_constant_N_per_m": 283, "ligand's_intrinsic_charge_e": -0.31, "ligand's_Bader_charge_e": -0.65, "electronic_energy_to_part_the_unrelaxed_fragments_kJ_per_mol": 490, "their_relaxation_afterwards_kJ_per_mol": {"the rest": -5, "the ligand": -5}}, "ceilings_on_the_rate": {"method": "A rough ceiling, as no path was searched: the equilibrium constant, times the rate at which the two products would rejoin if every collision of hard spheres 5 Å across did so, and at most kT/h. A barrier to rejoining, a change of spin or the need to line up makes the real rate lower, perhaps by powers of ten. It's the forward rate alone, in the high-pressure limit, so a small molecule at a reactor's pressure can be far slower, and a surface far faster. The rates aren't checked against measurements, and an error of 10 kJ/mol changes one 8-fold at 300 °C. The methods share their entropies, whose error can be tenfold too, and isn't in the spread.", "200 °C": {"log10_of_the_rate_per_s": {"ωB97M-V": -36.8, "PBE0-D3(BJ)": -34.1, "r²SCAN-D4": -33.9, "ωB97M(2)": -36.3, "CCSD(T)": -36.3}, "spread_across_methods_in_powers_of_ten": 2.9, "in_ωB97M-V": {"set_by": "the products' parting", "ΔH_kJ_per_mol": 491, "log10_of_the_prefactor_of_exp(−ΔH/RT)_per_s": 17.4}}, "300 °C": {"log10_of_the_rate_per_s": {"ωB97M-V": -27.2, "PBE0-D3(BJ)": -25.1, "r²SCAN-D4": -24.9, "ωB97M(2)": -26.8, "CCSD(T)": -26.8}, "spread_across_methods_in_powers_of_ten": 2.4, "in_ωB97M-V": {"set_by": "the products' parting", "ΔH_kJ_per_mol": 489, "log10_of_the_prefactor_of_exp(−ΔH/RT)_per_s": 17.4}}, "400 °C": {"log10_of_the_rate_per_s": {"ωB97M-V": -20.5, "PBE0-D3(BJ)": -18.7, "r²SCAN-D4": -18.5, "ωB97M(2)": -20.2, "CCSD(T)": -20.2}, "spread_across_methods_in_powers_of_ten": 2.0, "in_ωB97M-V": {"set_by": "the products' parting", "ΔH_kJ_per_mol": 488, "log10_of_the_prefactor_of_exp(−ΔH/RT)_per_s": 17.4}}}, "species": [{"species": "LaCl2(OMe)", "name": "dichloro(methoxo)lanthanum", "formula": "CH3Cl2LaO", "spin": "singlet", "starts_relaxed": {"by the learned potential": 24, "by DFT, until clearly higher": 3}, "in_PBE0-D3(BJ)": {"bonds_to_the_centre": [{"ligand": "Cl", "count": 2, "distances_Å": {"La–Cl": 2.614}, "bond_order": 0.92, "relaxed_force_constant_N_per_m": 143, "ligand's_intrinsic_charge_e": -0.46}, {"ligand": "OMe", "count": 1, "distances_Å": {"La–O": 2.075}, "bond_order": 1.16, "relaxed_force_constant_N_per_m": 283, "ligand's_intrinsic_charge_e": -0.31}], "angles_degrees": {"Cl–La–Cl": [121], "Cl–La–O": [114]}, "centre's_charge_e": {"intrinsic": 1.23, "Bader": 2.13}, "dipole_moment_D": 4.6, "highest_filled_level_eV": -8.16, "orbital_gap_eV": 6.14, "zero_point_energy_kJ_per_mol": 111.5, "entropy_at_298_K_J_per_mol_K": 408, "strongest_harmonic_infrared_bands_[cm⁻¹,km/mol]": [[310, 156], [437, 112], [1157, 484], [3014, 102], [3085, 65]], "atoms_Å": "La 0.000 0.000 0.000; Cl -1.331 -1.964 1.096; Cl -0.622 2.486 0.510; C 3.415 -0.572 -0.214; O 2.035 -0.351 -0.207; H 3.950 0.302 0.169; H 3.767 -0.768 -1.232; H 3.672 -1.435 0.407"}}, {"species": "LaCl2", "name": "lanthanum dichloride", "formula": "Cl2La", "spin": "doublet", "⟨S²⟩_in_ωB97M-V": 0.751, "starts_relaxed": {"by the learned potential": 8, "by DFT, until clearly higher": 3}, "in_PBE0-D3(BJ)": {"bonds_to_the_centre": [{"ligand": "Cl", "count": 2, "distances_Å": {"La–Cl": 2.543}, "bond_order": 1.11, "relaxed_force_constant_N_per_m": 169, "ligand's_intrinsic_charge_e": -0.36}], "angles_degrees": {"Cl–La–Cl": [116]}, "centre's_charge_e": {"intrinsic": 0.72, "Bader": 1.41}, "centre's_intrinsic_spin_population": 1.02, "dipole_moment_D": 4.86, "highest_filled_level_eV": -4.35, "orbital_gap_eV": 2.19, "zero_point_energy_kJ_per_mol": 4.2, "entropy_at_298_K_J_per_mol_K": 317, "strongest_harmonic_infrared_bands_[cm⁻¹,km/mol]": [[323, 160]], "atoms_Å": "La 0.000 0.000 0.000; Cl -2.368 -0.686 0.623; Cl 1.252 -1.591 -1.539"}}, {"species": "OMe", "name": "methoxyl radical", "formula": "CH3O", "smiles": "C[O]", "spin": "doublet", "⟨S²⟩_in_ωB97M-V": 0.754}], "run_times": ["search over shapes, conformers and spins, with the learned potential OrbMol-v2, 3 runs (3 to 8 atoms): 11 to 36 s each on 4 vCPUs (AMD EPYC).", "PBE0-D3(BJ) relaxations and vibrations, in the DFT code, 3 runs (3 to 8 atoms): 26 to 462 s each on 4 vCPUs (AMD EPYC).", "single points in four functionals, with PBE0's charges and bond orders, in the DFT code, 3 runs (3 to 8 atoms): 17 to 116 s each on 4 vCPUs (AMD EPYC).", "PBE0 single points without and with spin–orbit coupling, in the DFT code, 3 runs (3 to 8 atoms): 7 to 23 s each on 4 vCPUs (AMD EPYC).", "CCSD(T) in a triple-zeta basis, and MP2 in a quadruple-zeta one, in the DFT code (8 atoms): 60 s on 16 vCPUs (AMD EPYC).", "CCSD(T) in a triple-zeta basis, and MP2 in a quadruple-zeta one, in the DFT code (3 atoms): 99 s on 8 vCPUs (AMD EPYC).", "CCSD(T) in a triple-zeta basis, and MP2 in a quadruple-zeta one, in the DFT code (5 atoms): 16 s on 4 vCPUs (AMD EPYC).", "PBE0-D3(BJ) single points of the two unrelaxed fragments, in the DFT code (3 atoms): 21 s on 4 vCPUs (AMD EPYC)."]}